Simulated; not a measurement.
{"formula": "Ti6GaAs2", "space_group": "P-62m", "property": "orbital make-up of the electronic states", "method": {"name": "r²SCAN, with Löwdin's projections of the states", "program": "our DFT code", "known_error": "In our tests on 61 crystals, our DFT code and VASP agreed within 0.05 eV on a centre and 1 point on a share nine times in ten, but another choice of orbitals often changes a share by 10 to 60% of itself, and typically moves a centre by 0.1 eV, or by 0.3 for an early metal's d and 0.7 for a metal's p."}, "notes": ["Our DFT code projects the states on free atoms' orbitals, made orthogonal by Löwdin's method, and our own script averages over energy, so counts and shares are approximate.", "A shell's centre is the mean energy of the middle 80% of its filled states, over all its element's atoms, and its marks are the means around their 10% and 90% points. Its count includes its share of the bonds, so a formally empty shell has one too.", "Energies are from the Fermi level, and states are counted down to −17 eV. A shell may have gaps between its marks, so its centre is a mean and needn't be a level. Weight in a distant band can pull a mark far out, and the centre too.", "Densities of states are of both spins, and are converged to about 5%, except beside narrow peaks and in dips. Those at the Fermi level are averaged over about 0.1 eV, so beside a steep edge they take in its tail.", "The rest of the states lies in shells that aren't named, such as most elements' outer s, or in no orbital, as between the atoms. Most metals' empty p shells aren't projected on, so their neighbours' counts and shares take in part of that weight."], "structure": {"cell": {"a": 6.837, "c": 3.59}, "sites": [["Ti", "3f", 0.4098, 0, 0], ["Ti", "3g", 0.7456, 0, 0.5], ["Ga", "1a", 0, 0, 0], ["As", "2d", "1/3", "2/3", 0.5]], "relaxed_in": "r²SCAN", "starting_structure": "a calculated one from the Open Quantum Materials Database"}, "values": {"filled_shells": {"Ti 3d": {"electrons_per_atom": 3.0, "centre_eV": -1.47, "lower_mark_eV": -4.6, "upper_mark_eV": -0.4}, "Ga 4s": {"electrons_per_atom": 1.2, "centre_eV": -7.01, "lower_mark_eV": -7.9, "upper_mark_eV": -4.3}, "Ga 4p": {"electrons_per_atom": 2.7, "centre_eV": -2.33, "lower_mark_eV": -4.5, "upper_mark_eV": -1.1}, "As 4s": {"electrons_per_atom": 1.5, "centre_eV": -11.97, "lower_mark_eV": -12.5, "upper_mark_eV": -10.1}, "As 4p": {"electrons_per_atom": 3.9, "centre_eV": -4.1, "lower_mark_eV": -5.4, "upper_mark_eV": -2.3}}, "states_at_the_fermi_level_per_eV_per_atom": 0.35, "mean_states_per_eV_per_atom_in_ranges_from_the_fermi_level": {"−1.5 to 0 eV": 1.0, "−0.3 to 0 eV": 0.54, "0 to 0.3 eV": 0.34, "0 to 1.5 eV": 0.79}, "shares_at_the_fermi_level_percent": {"Ti 3d": 91, "As 4p": 3, "Ga 4p": 1, "the rest": 4}, "states_at_the_fermi_level_per_eV_per_atom_of_its_element": {"Ti 3d": 0.48, "Ga 4s": 0.007, "Ga 4p": 0.047, "As 4s": 0.001, "As 4p": 0.046}}, "ground_state": {"method": "r²SCAN", "program": "our DFT code", "energy_above_hull_meV_per_atom": 4, "magnetic_order": "none"}, "notes_on_the_results": {"notes": ["Within 1.5 eV of the Fermi level the density of states, per eV and atom and averaged over about 0.1 eV, is highest (1.97) at −0.90 eV. It stays above half of that from −1.18 to −0.48 eV. Within 1.5 eV of the Fermi level it is lowest (0.14) at the lower end of that range."]}, "run_times": {"this_property": ["Our DFT code, r²SCAN single point with density of states (9 atoms, 360 k-points, 2,178-point k-mesh for the density of states): 68 s on 4 vCPUs (AMD EPYC)."]}}